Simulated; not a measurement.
{"formula": "Y4RuAg3", "space_group": "P4/mmm", "property": "plasma frequency and Fermi velocity", "method": {"name": "r²SCAN", "program": "The DFT code and BoltzTraP2 26.3.1", "known_error": "In our tests on 28 metals, its plasma frequencies missed the measured ones by 13% in the median and were mostly too high, most of all in the magnets Fe and FeSn, at 1.7 and 2.6 times the measured."}, "notes": ["BoltzTraP2 interpolated the bands from 304 irreducible k-points. The sums over the Fermi surface are at 300 K, without spin–orbit coupling. The plasma frequency is Drude's, unscreened. All electrons are taken to have one mean free path λ, which isn't calculated. Correlations that make electrons heavier are left out."], "structure": {"cell": {"a": 3.521, "c": 14.636}, "sites": [["Y", "2g", 0, 0, 0.1115], ["Y", "2g", 0, 0, 0.3716], ["Ru", "1c", 0.5, 0.5, 0], ["Ag", "1d", 0.5, 0.5, 0.5], ["Ag", "2h", 0.5, 0.5, 0.2444]], "relaxed_in": "r²SCAN", "starting_structure": "a calculated one from the Alexandria database"}, "values": {"plasma_frequency_eV": 4.64, "rms_fermi_velocity_1e5_m_per_s": 5.38, "resistivity_times_mean_free_path_1e-16_ohm_m2": 13.2, "lowest_plasma_frequency_eV": 4.41, "highest_plasma_frequency_eV": 5.07, "resistivity_times_mean_free_path_along_best_axis_1e-16_ohm_m2": 12.2, "resistivity_times_mean_free_path_along_worst_axis_1e-16_ohm_m2": 13.7}, "ground_state": {"method": "r²SCAN", "program": "dft", "energy_above_hull_meV_per_atom": 14, "magnetic_order": "none"}, "notes_on_the_results": {"notes": ["The plasma frequency is 4.41 eV in the ab plane and 5.07 along c, with a root mean square of 4.64. On their own k-mesh, these sums have 0.64 states per eV and atom at the Fermi level.", "The resistivity times λ is 13.7 × 10⁻¹⁶ Ω m² in the ab plane and 12.2 along c, with a harmonic mean of 13.2."]}, "run_times": {"this_property": ["r²SCAN single point with band energies, 2 runs (8 atoms, 256 k-points): 14 s (bands at 56 k-points) and 15 s (bands at 128 k-points) on 4 vCPUs (AMD EPYC).", "r²SCAN single point with band energies, 3 runs (8 atoms, 256 k-points): from 10 s (bands at 304 k-points) to 13 s (bands at 320 k-points) on 16 vCPUs (AMD EPYC), summing to 35 s.", "BoltzTraP2, band interpolation and Boltzmann transport, 3 runs (8 atoms, 6 bands): from 5 s (56 irreducible k-points) to 6 s (128 irreducible k-points) on 4 vCPUs (AMD EPYC), summing to 16 s.", "Together these used 12 vCPU-minutes."]}}